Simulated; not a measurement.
{"film": "amorphous Ga₂O₃", "defect": "an oxygen vacancy", "method": "Plane-wave PAW DFT in VASP 6.6.1, with the potentials In_d, Ga_d_GW, Zn, O and H, at 450 eV, in a periodic amorphous cell of about 72 metal atoms, made self-consistent at the one k-point (¼, ¼, ¼). Each run begins with a rough one in PBEsol, which in a charged cell gives a BRMIX warning, as it starts from neutral atoms. Every run is a single point at a structure that r²SCAN relaxed in our DFT code, in a cell that a learned potential had quenched. A defect's structure is a minimum from a search about one site. It needn't be the lowest there, nor its charge the stable one. The cell has one defect for about 100 O, and a uniform background cancels any charge. Its O are matched to the perfect film's by the least movement, which also names any vacant site, and a distance from the defect is from the nearest of that site and its H. r²SCAN and LAK are meta-GGAs, and HSE06 is a screened hybrid. A quadrupole coupling, as NMR sees it, is C_Q = eQV_zz/h, where V_zz is the largest principal value in size of the electric field gradient at the nucleus, with the atoms at rest and no spin. η is that tensor's asymmetry, from 0 to 1, and near 1 the sign of C_Q means little. Q is 2.85783 for ²H, −25.58 for ¹⁷O, 772 for ¹¹⁵In, 107 for ⁷¹Ga and 122 for ⁶⁷Zn, in mb (Pyykkö, Mol. Phys. 116, 1328, 2018), the last good to 8%. The cores are frozen, so their polarisation is left out. The atoms described are any H, any hydroxyl's O, the nearest metal to any H on metal and, where electrons are trapped, the nearby metal or pair of metals whose spheres gain most s electrons in r²SCAN. Beside an H, those must also match the metals that hold the electrons in our DFT code. If that leaves no O or no metal, the most changed one is added, which is that within 4 Å whose 1s level the defect moves most, up or down. In, Ga and Zn count as bonded to O within 2.65, 2.35 and 2.5 Å, and to H within 2.45, 2.2 and 2.25, and H to O within 1.3.", "film's_making": "The film is modelled by 8 cubic, periodic and stoichiometric cells of 180 atoms, with no surface and no hydrogen of their own. A learned potential cooled each from a melt, at 10 K/ps from 1,900 to 700 K, at no pressure. r²SCAN relaxed the cells to zero pressure, though a cube keeps a shear stress of about 1 GPa, and aged them: it put a vacancy (neutral, and +2) or a proton at each O, or a hydride beside each metal atom, relaxed, undid that and relaxed again, and kept any form that was over 0.04 eV lower with no O–O or metal–metal bond. A wider search can still find lower ones. A sputtered or ALD film isn't made so, and its structure may differ.", "known_errors": "Against PySCF's r²SCAN with all electrons in 11 small molecules, the gradients at In, Ga and Zn were on average 10 to 12% too small with the usual potentials, and 2 to 4% with semicore ones, which free the next s and p shells. With either they were about 4% too small at O, and 3% too large at H. In four cells of amorphous InGaZnO₄, semicore potentials raised In's by 10%, Ga's by 9% and Zn's by 4%. No value here is corrected for that. In five defects' cells with the usual potentials, a cutoff of 600 eV or four k-points moved an element's in r²SCAN by under 1% on average. No larger cell was tried, and no second code has repeated a film.", "lab_check": "Against seven measured couplings of Zn, Ga and O in crystalline oxides and hydroxides, r²SCAN's median miss was 20%, which misses our bar of 15%, LAK's 20% and HSE06's 18%. r²SCAN's were 20 to 26% too small at three Ga, 43% at the one Zn, and up to 17% too large at three O. With semicore potentials, which we tried afterwards, its median miss was 18%. We found none at In or H, or in a film.", "series": "Quadrupole couplings: oxygen vacancies in amorphous Ga₂O₃", "cell": {"name": "cell 5, site 116, from a later search", "atoms_with_no_defect": "Ga72 O108", "side_Å": 12.87, "film's_density_g/cm³": 5.26}, "charge": "+2", "metals_about_the_vacant_site_in_the_perfect_film": "Ga3", "atoms_within_4_Å_of_the_defect_or_described_below,_by_their_numbers_in_this_cell,_xyz_in_Å": "the vacant site: 0.00 0.00 0.00; O 155: 1.81 0.86 -0.26; Ga 66: -1.60 1.42 -0.78; Ga 35: 0.24 -1.10 -2.00; O 133: -0.97 0.33 -2.07; Ga 30: 1.81 0.67 1.66; O 139: 0.86 -2.32 -0.68; O 138: 0.24 0.31 2.60; O 154: -2.61 1.02 0.71; O 174: -0.52 2.89 -0.45; O 86: -1.99 -2.22 0.34; Ga 46: 1.32 2.77 -0.18; Ga 57: -0.37 -3.01 0.60; Ga 15: 2.80 0.23 -1.74; O 177: 1.63 -0.43 -2.91; O 130: 1.55 2.55 1.68; O 102: 0.37 -2.60 2.25; O 96: -1.22 -1.97 -2.79; Ga 47: -0.44 -1.31 3.40; O 116: 3.16 -0.53 2.01; O 131: -3.66 -0.84 -1.31", "about_this_form": ["A wider search in r²SCAN has since found a lower form at this site and charge."], "nuclei": [{"nucleus": "¹⁷O of atom 155", "is": "the most changed O within 4 Å", "neighbours_(and_how_many_O_each_metal_has)": "Ga at 1.89 Å (4 O), Ga at 1.93 Å (4 O), Ga at 1.98 Å (4 O)", "from_the_defect_Å": 2.02, "in_the_perfect_film": "Ga at 1.82 Å (4 O), Ga at 1.91 Å (4 O), Ga at 2.00 Å (5 O)", "moved_from_there_Å": 0.65, "in_the_perfect_film_in_r²SCAN": {"C_Q_MHz": 5.98, "η": 0.6}, "C_Q_MHz": {"r²SCAN": 5.15, "LAK": 4.84, "HSE06": 5.34}, "η": {"r²SCAN": 0.6, "LAK": 0.61, "HSE06": 0.61}}, {"nucleus": "⁷¹Ga of atom 30", "is": "the most changed metal within 4 Å", "neighbours": "O at 1.84, 1.86, 1.90 and 1.93 Å; nearest metal Ga at 2.84 Å", "from_the_defect_Å": 2.55, "in_the_perfect_film": "O at 1.89, 1.91, 1.94, 2.00 and 2.02 Å; nearest metal Ga at 2.80 Å", "moved_from_there_Å": 0.61, "in_the_perfect_film_in_r²SCAN": {"C_Q_MHz": 16.1, "η": 0.25}, "C_Q_MHz": {"r²SCAN": 28.6, "LAK": 28.6, "HSE06": 29.5}, "η": {"r²SCAN": 0.49, "LAK": 0.49, "HSE06": 0.5}}], "other_atoms_within_4_Å": {"columns": "the atom (and its neighbours), its distance from the defect in Å, C_Q in MHz in the perfect film in r²SCAN, the same here in r²SCAN, LAK and HSE06, and η here in r²SCAN", "rows": ["Ga 66 (4 O, was 5 O) 2.28 6.2 -16.5 -16.6 -17.1 0.86", "Ga 35 (4 O, was 5 O) 2.29 -8.4 30.4 30.2 31.2 0.60", "O 133 (Ga3) 2.31 -5.70 6.87 6.51 7.03 0.45", "O 139 (Ga3) 2.57 6.05 6.23 5.87 6.43 0.17", "O 138 (Ga3) 2.63 6.19 5.61 5.21 5.85 0.44", "O 154 (Ga3) 2.89 6.19 5.73 5.40 5.88 0.51", "O 174 (Ga3) 2.97 5.43 5.90 5.54 6.05 0.36", "O 86 (Ga3) 3.00 5.34 4.98 4.67 5.14 0.33", "Ga 46 (4 O) 3.07 -24.6 -27.2 -27.2 -28.5 0.87", "Ga 57 (4 O) 3.09 7.7 13.0 12.9 13.5 0.35", "Ga 15 (4 O) 3.31 39.5 28.9 29.1 30.3 0.67", "O 177 (Ga2) 3.36 5.75 5.94 5.60 6.10 0.61", "O 130 (Ga3) 3.42 5.84 5.97 5.61 6.14 0.34", "O 102 (Ga3) 3.46 6.17 6.27 5.87 6.48 0.27", "O 96 (Ga3) 3.62 2.68 3.42 3.25 3.55 0.24", "Ga 47 (4 O) 3.68 -13.4 -17.4 -17.6 -18.1 0.65", "O 116 (Ga3, was Ga2) 3.78 -4.82 5.12 4.90 5.25 0.86", "O 131 (Ga3) 3.98 4.59 4.26 3.99 4.41 0.68"]}, "run_times": ["r²SCAN ground state, with core levels and field gradients, in VASP, 2 runs (179 to 180 atoms): 652 to 764 s each on 16 vCPUs (AMD EPYC, Intel Xeon).", "LAK ground state, with core levels and field gradients, in VASP (179 atoms): 721 s on 16 vCPUs (AMD EPYC).", "HSE06 ground state, with core levels and field gradients, in VASP (179 atoms): 2,651 s on 16 vCPUs (AMD EPYC)."]}